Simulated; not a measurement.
{"formula": "KTaO3", "space_group": "Pm-3m", "property": "relaxed structure and ground state", "method": {"name": "PBE+D3", "program": "dft", "in_general": "The crystal is relaxed with density functional theory in a plane-wave PAW code, using PBE+D3, with spin. That is PBE, a GGA functional, with the D3(BJ) correction for dispersion forces. DFT starts from a learned potential's guess (PET-MAD or PET-OMat) where that lies near the starting structure, and from the starting structure too where the guess goes far. A few collinear magnetic orders are tried wherever a moment survives, and the relaxation keeps the starting symmetry unless such an order lowers it. All this is at 0 K, for perfectly ordered crystals, without zero-point energy, spin–orbit coupling or a Hubbard U."}, "structure": {"cell": {"a": 4.004}, "sites": [["K", "1a", 0, 0, 0], ["Ta", "1b", 0.5, 0.5, 0.5], ["O", "3c", 0, 0.5, 0.5]], "relaxed_in": "PBE+D3", "starting_structure": "a measured one from the Crystallography Open Database", "before_relaxation": {"space_group": "Pm-3m", "cell": {"a": 3.988}, "sites": [["K", "1a", 0, 0, 0], ["Ta", "1b", 0.5, 0.5, 0.5], ["O", "3c", 0, 0.5, 0.5]]}}, "values": {"volume_Å3_per_atom": 12.84, "density_g_per_cm3": 6.93, "formation_energy_eV_per_atom": -2.73, "band_gap_eV": 2.19, "least_direct_gap_eV": 2.81, "magnetic_order": "none"}, "measured": ["Measured at 298 K: a = 3.988 Å (Zhurova et al., Acta Crystallographica B, 2000; COD 2102087). The relaxed volume is 1.2% larger."], "notes_on_the_results": {"notes": ["Relaxed KTaO₃: space group Pm-3m, 5 atoms in the primitive cell, 12.84 Å³ per atom, 6.93 g/cm³", "Neighbours: K has 12 O at 2.83 Å [KO₁₂ cuboctahedron]. Ta has 6 O at 2.00 Å [TaO₆ octahedron]. O has 2 Ta at 2.00 Å (180° apart) and 4 K at 2.83 Å. The shortest K–Ta distance is 3.47 Å.", "Formation energy: −2.730 eV per atom, from bcc K (space group Im-3m), bcc Ta (space group Im-3m) and O₂ molecules.", "Magnetism: no moments survive from a start with parallel spins.", "Band gap (PBE+D3): 2.19 eV, indirect, from R to Γ. The least direct gap is 2.81 eV, at Γ."]}, "run_times": {"this_calculation": ["PBE+D3 single point, 2 runs (5 atoms): 1 s (9×9×9 k-mesh) and 4 s (128 k-points, spin-polarised) on 4 vCPUs.", "PBE+D3 relaxation (5 atoms, 128 k-points, 4 steps): 8 s on 4 vCPUs (Intel Xeon).", "PBE+D3 single point with band energies, 2 runs (5 atoms, 128 k-points): 4 s (bands at 45 k-points) and 5 s (bands at 4 k-points) on 4 vCPUs (Intel Xeon).", "s-dftd3, D3 dispersion energies at several volumes (5 atoms): 1 s on 4 vCPUs (AMD EPYC).", "Together these used 92 vCPU-seconds."]}}